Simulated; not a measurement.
{"formula": "InCl", "space_group": "P2_13", "property": "a structure, formation energy and energy above competing phases from up to four learned potentials", "method": {"name": "a look by learned potentials, starting from the crystal as relaxed in r²SCAN+rVV10", "program": "UPET 0.3.1; MACE 0.3.16; ASE 3.30", "run_in": "the learned potential PET-MAD", "as_run": ["Learned potentials relaxed the crystal again, with its symmetry kept, so the structure and all values here come from their relaxations and not from DFT's. They give no moments and no gap. This is PET-MAD's structure."], "in_general": "Up to four learned potentials, and not DFT, relax the crystal, its elements and its likeliest competing phases: PET-MAD 1.6 and PET-OMATPES, which learned r²SCAN, and PET-OMat and MACE-MPA-0, which learned PBE. The first that suits it gives the values. None has dispersion or tells magnetic orders apart. For nine in ten dense, nonmagnetic crystals, volume was within 1% of r²SCAN's, and energy above competing phases within 25 meV per atom. ASE relaxes each structure, and our own scripts compare their energies. A gas is taken as a solid, with a fixed correction to r²SCAN's gas in the potentials that learned that functional."}, "notes": ["potential | learned from | space group | volume (Å³ per atom) | formation energy (eV per atom) | height above the lowest mixture (meV per atom) | height above the formula's lowest other listed structure (meV per atom)", "Fixed settings of the potentials' relaxations of a crystal and its competing phases, unless a run says otherwise: BFGS moves the atoms and the cell together, in steps of up to 0.15 Å, until the forces are under 0.003 eV/Å or ten energies in a row lie within 0.04 meV per atom. It stops after 300 steps, or fewer in a cell of over 20 atoms, and has then settled only if its energy moved by under 2 meV per atom in the last fifth of those steps."], "structure": {"cell": {"a": 12.148}, "sites": [["In", "4a", 0.0337, 0.0337, 0.0337], ["In", "4a", 0.4642, 0.4642, 0.4642], ["In", "12b", 0.0318, 0.7488, 0.7832], ["In", "12b", 0.0287, 0.7517, 0.285], ["Cl", "4a", 0.2068, 0.2068, 0.2068], ["Cl", "4a", 0.8025, 0.8025, 0.8025], ["Cl", "12b", -0.0055, 0.3041, 0.9433], ["Cl", "12b", 0.0156, 0.3054, 0.4393]], "relaxed_in": "r²SCAN+rVV10", "starting_structure": "a measured one from the Crystallography Open Database"}, "values": {"volume_in_a_learned_potential_at_its_own_relaxed_structure_in_Å³_per_atom": 29.16, "formation_energy_in_a_learned_potential_at_its_own_relaxed_structures_in_eV_per_atom": -0.977, "energy_above_competing_phases_in_a_learned_potential_at_its_own_relaxed_structures_in_meV_per_atom": -5}, "notes_on_the_results": {"notes": ["Learned potentials relaxed the crystal again, with its symmetry kept, so the structure and all values here come from their relaxations and not from DFT's. They give no moments and no gap. This is PET-MAD's structure.", "Relaxed InCl: space group P2_13, 64 atoms in the primitive cell, 29.16 Å³ per atom, 4.28 g/cm³", "{\"group\": \"P2_13\", \"cell\": {\"a\": 12.312}, \"sites\": [[\"In\", \"4a\", 0.0331, 0.0331, 0.0331], [\"In\", \"4a\", 0.4656, 0.4656, 0.4656], [\"In\", \"12b\", 0.0301, 0.7537, 0.7816], [\"In\", \"12b\", 0.0278, 0.7538, 0.2829], [\"Cl\", \"4a\", 0.206, 0.206, 0.206], [\"Cl\", \"4a\", 0.7994, 0.7994, 0.7994], [\"Cl\", \"12b\", -0.0017, 0.3015, 0.9459], [\"Cl\", \"12b\", 0.0094, 0.3032, 0.4414]]}", "Neighbours: In1 and In2 have 3 Cl at 2.90 to 2.91 Å and 3 In at 3.53 to 3.62 Å. In3 has 6 Cl (3 at 2.88 to 2.95 and 3 at 3.42 to 3.57 Å) and 3 In (1 at 3.53 and 2 at 3.63 Å). In4 has 6 Cl at 2.87 to 3.56 Å and 3 In (2 at 3.58 and 1 at 3.62 Å) [1 more Cl at 4.23 Å]. Cl1 has 6 In (3 at 2.94 and 3 at 3.42 Å). Cl2 and Cl4 have 3 In at 2.87 to 2.95 Å. Cl3 has 6 In at 2.88 to 3.50 Å.", "PET-MAD | r²SCAN | P2_13 | 29.16 | −0.977 | −5 | 1", "PET-OMATPES | r²SCAN | P2_13 | 29.58 | −0.969 | 1 | 0", "PET-OMat | PBE | P2_13 | 31.01 | −0.837 | −23 | 0", "MACE-MPA-0 | PBE | P2_13 | 32.03 | −0.825 | −18 | 4", "Each potential's energies are on its own scale. It relaxed the elements too, and the listed phases that were likeliest to compete: 5 compounds of other formulas and 2 other structures of this formula. In PET-MAD the energy above these competing phases is −5 meV per atom, which is the height above the mixture. The crystal lies within 5 meV per atom of the lowest other listed structure in that potential, which counts as a tie.", "In PET-MAD, PET-OMATPES and PET-OMat, the lowest mixture is 89% In₇Cl₉ (from the Materials Project, space group Pa-3) and 11% elemental In (space group I4/mmm), by atoms. In MACE-MPA-0, it is 83% In₂Cl₃ (structure by analogy, space group P2_12_12_1) and 17% elemental In (space group Fm-3m, relaxed from I4/mmm), by atoms. In each potential, the formula's lowest other listed structure is InCl (from the Materials Project, space group Cmcm).", "Relaxing the crystal took 18 steps in PET-MAD, 25 steps in PET-OMATPES (from PET-MAD's result), 33 steps in PET-OMat and 36 steps in MACE-MPA-0."]}, "run_times": {"this_calculation": ["The learned potentials MACE-MPA-0, PET-MAD, PET-OMat and PET-OMATPES, relaxation in each, 12 runs: from 29 s (1 atom) to 2.8 min (160 atoms) on 4 vCPUs (AMD EPYC), summing to 14 min."]}}